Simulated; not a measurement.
{"formula": "LuV2O6", "space_group": "P-1", "property": "relaxed structure and formation energy", "method": {"name": "r²SCAN+U (U = 1 eV on V)", "program": "dft", "known_error": "On oxides and halides with a U in our tests, it missed measured formation enthalpies by 0.03 eV per atom and volumes by 1% on average. Its competing phases and elements may have used any of our builds. Put on one zero, their energies agreed within 0.13 meV per atom in nine of ten, but about one magnetic run in fifty ended in another state."}, "notes": ["A learned potential took the relaxation's first steps, and DFT finished it. No distortion of lower symmetry was looked for, except any that an order of spins or orbitals brings, so the crystal may be unstable against one.", "The hull is built from a list of measured and predicted phases of these elements, in the same method. Most of those were relaxed by a learned potential and then loosely by DFT, which in a few left the potential's cell as it was.", "The energies of the metals with a U, and of O₂, F₂ and Cl₂, each have a shift that is fitted to measured formation enthalpies.", "A label such as V1 counts that element's sites, in the structure's order.", "The formation energy is relative to hcp Lu (ferromagnetic in r²SCAN, unlike the real metal; the moments lower that metal by about 25 meV per Lu atom), V's fitted energy and O₂'s fitted energy.", "Its gap is called direct or indirect in the zone of the magnetic cell, which is twice as large as the crystal's primitive cell and folds its bands.", "In our tests on six oxides and oxyhalides of Ti or V with one d electron, the gap in r²SCAN with a U was 0.1 to 0.7 eV too narrow in three, but about 0.8 too wide in the three whose measured gaps are only 0.1 to 0.2 eV.", "r²SCAN+U can choose the wrong magnetic order, or give one to a crystal that really has none.", "A U can give moments to a compound with one d electron that really has none, as it does the metal SrVO₃, and VO₂, whose ions really pair.", "With a U, an order of the d orbitals can distort a crystal far more than it really does."], "caution": "Some of these results are doubtful; see the notes after them.", "values": {"formation_energy_eV_per_atom": -2.874, "energy_above_hull_meV_per_atom": 65, "band_gap_eV": 1.25, "gap_is_direct": false, "least_direct_gap_eV": 1.27, "density_g_per_cm3": 5.89, "volume_Å3_per_atom": 11.69, "magnetic_order": "antiferromagnetic", "kind_of_order_is_decided_in_this_method": false, "net_moment_μB_per_formula_unit": 0.0, "dimensions_of_bonding": 3, "is_polar": false, "nearest_neighbours_Å": {"V–O": 1.69, "Lu–O": 2.18}, "neighbours": {"Lu": "7 O at 2.18 to 2.44 Å", "V1": "6 O (5 at 1.69 to 2.05 and 1 at 2.40 Å) [VO₆ octahedron, uneven bonds, angles 73 to 104°]", "V2": "6 O at 1.69 to 2.17 Å [VO₆ octahedron, uneven bonds, angles 72 to 108°]", "O1": "3 V (1 at 1.88, 1 at 1.98 and 1 at 2.15 Å) and 1 Lu at 2.44 Å", "O2": "3 V (1 at 1.81, 1 at 1.94 and 1 at 2.05 Å)", "O3 and O4": "1 V at 1.69 to 1.83 Å and 2 Lu at 2.18 to 2.36 Å", "O5 and O6": "2 V (1 at 1.69 to 1.71 and 1 at 2.17 to 2.40 Å) and 1 Lu at 2.21 Å"}, "shortest_distances_of_other_pairs_Å": {"V–V": 3.07, "Lu–V": 3.21, "Lu–Lu": 3.44}, "lowest_mixture_of_other_formulas": [{"formula": "LuVO4", "space_group": "I4_1/amd", "share_of_atoms": 0.667, "formation_energy_eV_per_atom": -3.176, "structure_is_from": "the Materials Project"}, {"formula": "VO2", "space_group": "P2_1/c", "share_of_atoms": 0.333, "formation_energy_eV_per_atom": -2.465, "structure_is_from": "our own calculations"}], "energy_above_that_mixture_meV_per_atom": 65}, "structure": {"cell": {"a": 5.083, "b": 6.584, "c": 7.247, "alpha": 74.67, "beta": 69.52, "gamma": 69.78}, "sites": [["Lu", "2i", 0.0266, 0.0337, 0.2197], ["V", "2i", 0.2476, 0.3572, 0.3547], ["V", "2i", 0.2823, 0.3794, 0.8333], ["O", "2i", 0.1415, 0.3836, 0.1238], ["O", "2i", 0.1774, 0.4487, 0.5865], ["O", "2i", 0.188, 0.1199, 0.8971], ["O", "2i", 0.1988, 0.1053, 0.4491], ["O", "2i", 0.3478, 0.7061, 0.2243], ["O", "2i", 0.381, 0.6923, 0.7439]], "relaxed_in": "r²SCAN+U (U = 1 eV on V)", "before_relaxation": {"source": "a calculated one from the Alexandria database", "space_group": "C2/m", "cell": {"a": 9.577, "b": 3.666, "c": 6.913, "beta": 116.37}, "sites": [["Lu", "2a", 0, 0, 0], ["V", "4i", 0.1795, 0, 0.622], ["O", "4i", 0.0259, 0, 0.6968], ["O", "4i", 0.2928, 0, 0.4214], ["O", "4i", 0.3475, 0, 0.8839]]}}, "notes_on_the_results": {"notes": ["As its structure relaxed, its spins took another pattern, or gathered on other atoms, than in any order that was first compared. In most such crystals with a gap, another of our runs found a state with parallel spins that lay nearly as low, or lower. So its lead over parallel spins may not measure their coupling, and the kind of order isn't decided.", "The crystal's relaxation began in space group C2/m with 9 atoms in the primitive cell, and didn't keep that symmetry.", "Through its 7 O, Lu shares edges with 2 Lu and 3 V, and corners with 5 V. Through its 6 O, V1 shares edges with 1 Lu and 3 V, and corners with 3 Lu and 2 V (V–O–V 145 to 146°). Through its 6 O, V2 shares edges with 2 Lu and 3 V, and corners with 2 Lu and 2 V (V–O–V 145 to 146°).", "Another structure of this formula, one from Alexandria in space group C2/m, lies 28 meV per atom above the crystal.", "Against the structure on which the magnetic orders were first compared, the lowest one's relaxation strains the crystal by up to 1.5% and shifts atoms by up to 0.30 Å.", "Occupations of the d shells' natural orbitals, out of 1 for each spin, with U = 1 eV on V: V1, majority 0.37, 0.36, 0.30, 0.29, 0.27 and minority 0.37, 0.36, 0.29, 0.28, 0.26; V2, majority 0.96, 0.36, 0.29, 0.26, 0.23 and minority 0.31, 0.27, 0.21, 0.20, 0.11.", "The electrons with a U may settle in several states, and this is the lowest that a search found in this cell. The orbitals with a U have less symmetry than the starting structure, and the atoms were free to follow."]}, "run_times": {"relaxation_and_ground_state": ["The learned potential PET-OMat, first guess at the structure, which DFT may not use (9 atoms): 11 s on 4 vCPUs (AMD EPYC).", "r²SCAN+U single point, 6 runs (9 atoms): from 8 s (288 k-points, light settings) to 26 s (288 k-points, spin-polarised, light settings) on 4 vCPUs (AMD EPYC), summing to 92 s.", "r²SCAN+U single point, 17 runs (spin-polarised): from 7 s (18 atoms, 144 k-points, light settings) to 51 s (36 atoms, 96 k-points) on 16 vCPUs (AMD EPYC), summing to 5.2 min.", "r²SCAN+U search for the lowest filling of the orbitals, 3 runs (spin-polarised, light settings): from 12 s (9 atoms, 30 k-points) to 64 s (36 atoms, 8 k-points) on 4 vCPUs (AMD EPYC), summing to 1.9 min.", "r²SCAN+U relaxation, 2 runs (spin-polarised): 22 s (9 atoms, 400 k-points, 8 steps) and 3.2 min (36 atoms, 48 k-points, 15 steps) on 16 vCPUs (AMD EPYC).", "r²SCAN+U single point, 2 runs (9 atoms, 100 k-points, spin-polarised): 11 to 13 s each on 4 vCPUs (AMD EPYC).", "r²SCAN+U relaxation (9 atoms, 400 k-points, spin-polarised, 9 steps): 23 s on 16 vCPUs (AMD EPYC).", "r²SCAN+U single point with band energies, 3 runs (36 atoms, 96 k-points, spin-polarised): from 30 s (bands at 15 k-points) to 73 s (bands at 84 k-points) on 16 vCPUs (AMD EPYC), summing to 2.9 min.", "Together these used 3.5 vCPU-hours."]}}